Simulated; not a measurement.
{"formula": "Ra2EuUO6", "space_group": "P2_1/c", "property": "electric field gradients and quadrupole couplings", "method": {"name": "r²SCAN", "program": "dft", "known_error": "In our tests on 74 crystals, none a known magnet or with a U, 83 quadrupole couplings lay typically 10% from the measured ones, but small ones can be far off, and in four salts with nearly degenerate d orbitals Fe's Mössbauer splittings were mostly 1.6 to 3 times too large."}, "notes": ["The gradients are for atoms at rest. Vzz is the tensor's principal value of largest size. A coupling is the size of eQVzz/h, for the isotope's tabulated quadrupole moment Q (Stone, IAEA, INDC(NDS)-0833, 2021). A site's number counts its element's sites in the structure's order.", "Spin–orbit coupling is left out, which can move the gradients at and beside Eu and U. In our tests it moved some heavy elements' by next to nothing, and Bi's in Bi₂Se₃ by over half.", "We haven't compared a gradient at Ra with measurement, so the known error doesn't cover it.", "The gradients are those of the magnetic state, whose order, uneven filling of the orbitals or slight distortion can give a site a gradient or an asymmetry that the structure's symmetry forbids. Where it makes a site's atoms differ, the largest is given. An NQR line leaves out the hyperfine field of that order, which would split it.", "The remaining notes are on the crystal's structure and ground state.", "The crystal's structure is within 0.1 Å of space group C2/m.", "Nearly all the compounds of Ra from which the hull is built are copies of like elements' compounds, so a missing competing phase is likelier than usual.", "r²SCAN can make the volume of a compound of divalent Eu 5% too small. It also binds trivalent Eu too weakly, by about 0.6 eV for each Eu atom beyond its usual error, in our test against measurement.", "A partly filled 5f shell has several states in r²SCAN, and a calculation can end in one that is up to 0.1 eV per atom above the lowest, with another gap and another ranking of the magnetic orders.", "The ground state's moments on uranium are the spins alone, without the orbital moments that spin–orbit coupling brings. The real moments on uranium, and their order, may be quite different, or they may vanish.", "r²SCAN can give a metal moments that are too large, or that the real one lacks, and can choose the wrong order."], "caution": "Some of these results are doubtful; see the notes after them.", "structure": {"cell": {"a": 6.332, "b": 6.268, "c": 10.877, "beta": 125.44}, "sites": [["Ra", "4e", 0.2546, 0.0039, 0.7506], ["Eu", "2a", 0, 0, 0], ["U", "2d", 0.5, 0, 0.5], ["O", "4e", 0.2033, 0.0047, 0.2635], ["O", "4e", 0.2909, 0.7338, 0.0315], ["O", "4e", 0.3026, 0.2563, 0.0339]], "relaxed_in": "r²SCAN", "starting_structure": "a guess, made by putting other elements into another crystal's structure, with its cell estimated from like compounds, by learned potentials and a fit to DFT's volumes"}, "values": {"sites": {"Ra": {"Vzz_1e21_V_per_m2": -10.5, "asymmetry": 0.63}, "Eu": {"Vzz_1e21_V_per_m2": null}, "U": {"Vzz_1e21_V_per_m2": null}, "O1": {"Vzz_1e21_V_per_m2": 0.77, "asymmetry": 0.62, "Vzz_axis": "along b", "isotope": "17O", "quadrupole_coupling_size_MHz": 0.475, "highest_NQR_line_MHz": 0.134}, "O2": {"Vzz_1e21_V_per_m2": -0.73, "asymmetry": 0.32, "Vzz_axis": "along its bonds to Eu and U", "isotope": "17O", "quadrupole_coupling_size_MHz": 0.449, "highest_NQR_line_MHz": 0.132}, "O3": {"Vzz_1e21_V_per_m2": -0.67, "asymmetry": 0.31, "Vzz_axis": "towards a neighbouring Eu", "isotope": "17O", "quadrupole_coupling_size_MHz": 0.417, "highest_NQR_line_MHz": 0.123}}}, "ground_state": {"method": "r²SCAN", "program": "dft", "energy_above_hull_meV_per_atom": 0, "magnetic_order": "ferromagnetic", "kind_of_order_is_decided_in_this_method": false}, "notes_on_the_results": {"notes": ["In 10²¹ V/m², Vzz comes out as +2.22 (asymmetry 0.96) at Eu. That isn't given as a value, since the f shell isn't half full, and this calculation can't be relied on for which of its orbitals are filled.", "In 10²¹ V/m², Vzz comes out as −5.47 (asymmetry 0.88) at U. That isn't given as a value, since the f shell may be partly filled, and this calculation can't be relied on for which of its orbitals are filled.", "By Löwdin's projections, O1's p orbital along the axis of Vzz holds 1.63 electrons, and the two across it 1.61 each on average; O2's p orbital along the axis of Vzz holds 1.59 electrons, and the two across it 1.63 each on average; O3's p orbital along the axis of Vzz holds 1.59 electrons, and the two across it 1.63 each on average. These counts move charge from anions to cations, so they compare only between sites with like neighbours, and to about 0.03 electron. In our tests an imbalance of under 0.2 electron followed the gradient poorly.", "At Ra, a coarser mesh of k-points may change the gradient by up to a quarter, or by 0.04 × 10²¹ V/m² where it is small.", "Where the asymmetry is near 1, Vzz's sign and axis say little.", "The remaining notes are on the crystal's structure and ground state.", "One compound that might be among its lowest competing phases, Ra₁₇U₁₁O₄₂ (structure by analogy, space group P-1, with 70 atoms in its primitive cell), went uncalculated, so the energy above the hull may be too low.", "Its Eu has a moment of about 6 μB, which marks it as trivalent, or nearly so. The real trivalent ion has no moment in its ground state, since its orbital moment, which is left out here, cancels its spin. r²SCAN also puts its one empty majority-spin 4f level at or just above the Fermi level, which closes any real gap or makes it far too narrow.", "The magnetic order is undecided, since the lowest states are too close to rank with confidence.", "r²SCAN puts europium's filled 4f states too high, which often closes a gap, and then makes its magnetic order unreliable. In that functional the crystal's electrons nearly fill whole bands, so the real one may well be a semiconductor. r²SCAN puts the filled 5f levels of uranium too high and the empty ones too low, which can close a gap, and then makes its magnetic order unreliable. Such salts are usually insulators, so the real crystal may well have a gap."]}, "run_times": {"this_property": ["r²SCAN single point with electric field gradients, 2 runs (20 atoms, spin-polarised): 9.7 min (240 k-points) and 28 min (490 k-points) on 32 vCPUs (Intel Xeon).", "r²SCAN single point (20 atoms, 240 k-points, spin-polarised): 17 min on 32 vCPUs (Intel Xeon).", "Together these used 29 vCPU-hours."]}}